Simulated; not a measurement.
{"formula": "Ag3Sn", "space_group": "I4/mmm", "property": "phonon-limited electrical resistivity", "method": {"name": "Harmonic phonons and their coupling to the electrons by linear response in PBEsol, with spin–orbit coupling, and then the Boltzmann equation, whose result our own script scales to the converged plasma energy", "program": "dft", "known_error": "In our tests on 16 heavy metals it gave 0.6 to 1.3 times the measured resistivities, and typically 0.85 times."}, "notes": ["The mesh of phonons stands for a supercell 12 Å wide. The electrons' smearing of 0.4 eV, with which the phonons were calculated, can hide a weak charge-density wave. For the sums over the Fermi surface, the phonons and their coupling were interpolated onto a much denser mesh.", "The resistivity that is given without an axis is the inverse of the conductivity's mean over directions, the mean free path is a mean too, and the plasma energy a root mean square.", "In our tests on 19 superconductors, which were without spin–orbit coupling, λ in PBEsol missed the value inferred from experiment by a factor of 1.4 on average.", "It's in PBEsol since we don't run r²SCAN's linear response with spin–orbit coupling.", "The remaining notes are on the crystal's structure and ground state.", "r²SCAN puts grey tin, the reference for Sn, about 0.1 eV per atom too far below white tin, the metal (against the real difference in Mehl et al., arXiv:2010.07168). So a metal's formation energy can be about 0.1 eV too high for each Sn atom, as our fit to measured intermetallics also finds, with a wide scatter. That changes its energy above the hull only where elemental Sn is a competing phase."], "caution": "Some of these results are doubtful; see the notes after them.", "structure": {"cell": {"a": 4.24, "c": 8.396}, "sites": [["Ag", "2a", 0, 0, 0], ["Ag", "4d", 0, 0.5, 0.25], ["Sn", "2b", 0, 0, 0.5]], "relaxed_in": "r²SCAN", "starting_structure": "a calculated one from the Alexandria database"}, "values": {"resistivity_300K_microohm_cm": 9.7, "resistivity_by_axis_300K_microohm_cm": {"a": 8.8, "c": 12}, "resistivity_rise_300K_percent_per_K": 0.34, "resistivity_77K_microohm_cm": 2.1, "resistivity_of_8nm_wire_along_best_of_three_axes_300K_microohm_cm": 20, "current_weighted_mean_free_path_300K_nm": 12, "drude_lifetime_300K_fs": 11, "electronic_thermal_conductivity_by_wiedemann_franz_300K_W_per_m_K": 76, "plasma_energy_eV": 6.9, "plasma_energy_by_axis_eV": {"a": 7.2, "c": 6.1}, "root_mean_square_fermi_speed_1e6_m_per_s": 1.0, "states_of_both_spins_at_fermi_level_per_eV_per_atom": 0.33, "electron_phonon_coupling_lambda": 0.37, "transport_electron_phonon_coupling": 0.39, "phonon_energy_below_which_half_of_the_transport_coupling_lies_meV": 9.4, "phonon_energy_below_which_half_of_the_resistivity_at_77K_lies_meV": 9.1}, "measured": ["Measured on Ag3Sn (Cu3Ti type (oP8), Pmmn): resistivity 12.5 μΩ cm."], "ground_state": {"method": "r²SCAN", "program": "dft", "energy_above_hull_meV_per_atom": 42, "magnetic_order": "none"}, "notes_on_the_results": {"notes": ["The values aren't for the structure given, but for the one to which it relaxes again in PBEsol without spin–orbit coupling, where its volume is 3.6% smaller.", "The density of states is averaged over much less than 0.1 eV, and a mean over that range differs from it.", "In μΩ cm, the resistivity is 1207 times the transport coupling, λ_tr, over the square of the plasma energy in eV, times 0.99 for how fully 300 K excites the phonons, and times 0.97 for the rest: the current favours the states that scatter least, and the bands change within kT of the Fermi level. The rise with temperature and the value at 77 K are by Ziman's formula, which at 77 K lay 10 to 80% above the full Boltzmann equation in our tests.", "The wire is a square one along a, the best of three directions at right angles, whose walls scatter every electron diffusely. Wires in other directions may differ: in our two tests on cubic metals, they gave up to 7% more in NiAl, and about twice as much in ReO₃.", "The mean free path isn't scaled to the converged plasma energy, and its convergence with the mesh for the Fermi surface wasn't checked. With an eighth of the points on the mesh for the Fermi surface, the resistivity comes out within 1%, and the wire's differs by under 1%. The full mesh's density of states is within 3% of the converged one. The phonons' own mesh wasn't refined. At q = (0.5, 0, 0.5) in the reciprocal axes of the cell that is given, where a distortion would double the primitive cell, the phonons are merely interpolated, so an instability there could be missed.", "The remaining notes are on the crystal's structure and ground state.", "Another structure of this formula, one built by analogy in space group Cmcm, lies 23 meV per atom below the crystal.", "Another structure of this formula, a measured one (COD 9011118) in space group Pmmn, lies 21 meV per atom below the crystal."]}, "run_times": {"this_property": ["PBEsol single point (4 atoms, 128 k-points): 2 s on 4 vCPUs (Intel Xeon).", "PBEsol relaxation (4 atoms, 600 k-points, 5 steps): 11 s on 4 vCPUs (Intel Xeon).", "PBEsol relaxation (4 atoms, 3,200 k-points, 6 steps): 6 s on 16 vCPUs (Intel Xeon).", "PBEsol+SOC DFPT electron–phonon coupling with its ground state, Boltzmann resistivity and Eliashberg equations (4 atoms, 432 k-points, 16-point q-mesh, 8,192-point fine k- and q-mesh): 2.3 h on 60 vCPUs (Intel Xeon).", "Together these used 136 vCPU-hours."]}}